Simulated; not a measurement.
{"formula": "SrMg2(PO4)2", "space_group": "P-3", "property": "infrared spectrum", "method": {"name": "r²SCAN, from the harmonic vibrations at Γ and the Born charges", "program": "dft", "known_error": "In our tests of r²SCAN on 200 measured infrared and Raman lines of 41 crystals, half of the frequencies were within 1.6% and nine in ten within 7%, soft ones worst, but no intensity was compared with a measurement."}, "notes": ["By symmetry, the optical modes are 6Ag + 6Eg, seen in Raman spectra alone; and 6Au + 6Eu, seen in infrared spectra alone.", "Only a few kinds of bond are examined in naming a mode's motion, so it may also stretch others.", "The lines are at their harmonic, transverse frequencies. Stability away from Γ wasn't calculated. Intensities are areas, averaged over directions and for a mole of the formula as it's written. A relative one has the largest as 100, and is null where symmetry forbids the line. Brackets give the direction of the field that is absorbed. Only the main shares of the kinetic energy are given.", "The remaining notes are on the crystal's structure and ground state.", "The gap in r²SCAN is typically 20 to 30% too narrow, by our tests."], "values": {"infrared_active_lines": 12, "strongest_line_cm-1": 999, "its_intensity_km_per_mol": 3207, "total_intensity_km_per_mol": 7582, "highest_polar_longitudinal_frequency_cm-1": 1262, "lines": [{"frequency_cm-1": 80, "symmetry": "Eu (⊥ c)", "relative_intensity": 4, "raman_active": false, "kinetic_energy": "O 76%, Sr 16%", "motion": "turns PO₄ groups"}, {"frequency_cm-1": 87, "symmetry": "Eg", "relative_intensity": null, "raman_active": true, "kinetic_energy": "O 57%, Mg 24%, P 19%"}, {"frequency_cm-1": 140, "symmetry": "Eu (⊥ c)", "relative_intensity": 6, "raman_active": false, "kinetic_energy": "Sr 56%, O 32%"}, {"frequency_cm-1": 153, "symmetry": "Au (∥ c)", "relative_intensity": 4, "raman_active": false, "kinetic_energy": "Sr 56%, O 39%"}, {"frequency_cm-1": 168, "symmetry": "Eg", "relative_intensity": null, "raman_active": true, "kinetic_energy": "O 84%", "motion": "turns PO₄ groups"}, {"frequency_cm-1": 181, "symmetry": "Ag", "relative_intensity": null, "raman_active": true, "kinetic_energy": "O 67%, P 23%"}, {"frequency_cm-1": 250, "symmetry": "Au (∥ c)", "relative_intensity": 0, "raman_active": false, "kinetic_energy": "O 71%, Sr 17%", "motion": "turns PO₄ groups"}, {"frequency_cm-1": 311, "symmetry": "Ag", "relative_intensity": null, "raman_active": true, "kinetic_energy": "O 72%, P 19%", "motion": "turns PO₄ groups"}, {"frequency_cm-1": 348, "symmetry": "Eu (⊥ c)", "relative_intensity": 20, "raman_active": false, "kinetic_energy": "O 55%, Mg 44%"}, {"frequency_cm-1": 360, "symmetry": "Ag", "relative_intensity": null, "raman_active": true, "kinetic_energy": "Mg 60%, O 39%"}, {"frequency_cm-1": 361, "symmetry": "Eg", "relative_intensity": null, "raman_active": true, "kinetic_energy": "O 56%, Mg 43%"}, {"frequency_cm-1": 453, "symmetry": "Au (∥ c)", "relative_intensity": 14, "raman_active": false, "kinetic_energy": "Mg 72%, O 21%", "motion": "stretches Mg–O"}, {"frequency_cm-1": 470, "symmetry": "Eu (⊥ c)", "relative_intensity": 10, "raman_active": false, "kinetic_energy": "O 68%, Mg 23%", "motion": "bends PO₄ groups"}, {"frequency_cm-1": 482, "symmetry": "Eg", "relative_intensity": null, "raman_active": true, "kinetic_energy": "O 72%, Mg 20%", "motion": "bends PO₄ groups"}, {"frequency_cm-1": 588, "symmetry": "Eu (⊥ c)", "relative_intensity": 15, "raman_active": false, "kinetic_energy": "O 72%, P 22%", "motion": "bends PO₄ groups"}, {"frequency_cm-1": 591, "symmetry": "Eg", "relative_intensity": null, "raman_active": true, "kinetic_energy": "O 74%, P 21%", "motion": "bends PO₄ groups"}, {"frequency_cm-1": 612, "symmetry": "Au (∥ c)", "relative_intensity": 10, "raman_active": false, "kinetic_energy": "O 68%, P 31%", "motion": "bends PO₄ groups"}, {"frequency_cm-1": 691, "symmetry": "Ag", "relative_intensity": null, "raman_active": true, "kinetic_energy": "O 63%, Mg 21%, P 16%", "motion": "bends PO₄ groups"}, {"frequency_cm-1": 970, "symmetry": "Au (∥ c)", "relative_intensity": 4, "raman_active": false, "kinetic_energy": "O 92%", "motion": "stretches P–O"}, {"frequency_cm-1": 974, "symmetry": "Ag", "relative_intensity": null, "raman_active": true, "kinetic_energy": "O 95%", "motion": "stretches P–O symmetrically"}, {"frequency_cm-1": 999, "symmetry": "Eu (⊥ c)", "relative_intensity": 100, "raman_active": false, "kinetic_energy": "O 58%, P 42%", "motion": "stretches P–O antisymmetrically"}, {"frequency_cm-1": 1010, "symmetry": "Eg", "relative_intensity": null, "raman_active": true, "kinetic_energy": "O 58%, P 42%", "motion": "stretches P–O antisymmetrically"}, {"frequency_cm-1": 1177, "symmetry": "Au (∥ c)", "relative_intensity": 51, "raman_active": false, "kinetic_energy": "O 69%, P 30%", "motion": "stretches P–O antisymmetrically"}, {"frequency_cm-1": 1192, "symmetry": "Ag", "relative_intensity": null, "raman_active": true, "kinetic_energy": "O 64%, P 36%", "motion": "stretches P–O antisymmetrically"}]}, "structure": {"cell": {"a": 5.234, "c": 7.845}, "sites": [["Sr", "1a", 0, 0, 0], ["Mg", "2d", "1/3", "2/3", 0.3038], ["P", "2d", "1/3", "2/3", 0.7367], ["O", "2d", "1/3", "2/3", 0.5442], ["O", "6g", 0.0373, 0.4122, 0.8051]], "relaxed_in": "r²SCAN", "starting_structure": "a calculated one, made by putting other elements into a structure from the Materials Project or the Crystallography Open Database and relaxing it with the learned potential PET-OMat"}, "ground_state": {"method": "r²SCAN", "program": "dft", "energy_above_hull_meV_per_atom": 24, "magnetic_order": "none"}, "notes_on_the_results": {"notes": ["The Born charges, as means over directions and each element's atoms, are 2.50 for Sr, 1.99 for Mg, 3.27 for P and −1.63 for O. A line's dipole needn't follow from the mean Born charges, since their principal values run from −2.59 to −1.07 for O."]}, "run_times": {"this_property": ["r²SCAN DFPT Γ-point phonons, permittivity and Born charges with their ground state (13 atoms, 48 k-points, further k-points of its own for the field's response): 16 s on 16 vCPUs (AMD EPYC)."]}}